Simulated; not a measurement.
{"formula": "PdF3", "space_group": "R-3c", "property": "relaxed structure and formation energy", "method": {"name": "r²SCAN", "program": "dft", "known_error": "On oxides and halides in our tests, it missed measured formation enthalpies by 0.07 eV per atom and volumes by 1% on average. Its competing phases and elements may have used one too. Put on one zero, their energies agreed within 0.13 meV per atom in nine of ten, but about one magnetic run in fifty ended in another state."}, "notes": ["A learned potential took the relaxation's first steps, and DFT finished it. No distortion of lower symmetry was looked for, except any that an order of spins or orbitals brings, so the crystal may be unstable against one.", "The hull is built from a list of measured and predicted phases of these elements, in the same method. Most of those were relaxed by a learned potential and then loosely by DFT, which in a few left the potential's cell as it was.", "In our tests the cohesive energies of 22 transition metals missed by 0.4 eV per atom on average, and a compound carries its elements' errors in proportion.", "The formation energy is relative to fcc Pd (ferromagnetic in r²SCAN, unlike the real metal; the moments lower that metal by about 10 meV per Pd atom) and F₂ molecules.", "A real form can lie above another if it is made at high pressure or temperature. DFT can also misrank two forms, as r²SCAN puts rutile above anatase, and hcp Co above bcc.", "Without a U, r²SCAN can turn an insulating oxide or halide with moments into a metal.", "r²SCAN can give a metal moments that are too large, or that the real one lacks, and can choose the wrong order."], "caution": "Some of these results are doubtful; see the notes after them.", "values": {"formation_energy_eV_per_atom": -1.463, "energy_above_hull_meV_per_atom": 20, "cohesive_energy_eV_per_atom": 3.15, "band_gap_eV": 0.0, "states_at_fermi_level_per_eV_per_atom": 0.15, "unenhanced_sommerfeld_coefficient_mJ_per_K2_per_mol_of_atoms": 0.35, "density_g_per_cm3": 5.26, "volume_Å3_per_atom": 12.9, "magnetic_order": "ferromagnetic", "kind_of_order_is_decided_in_this_method": true, "net_moment_μB_per_formula_unit": 1.0, "dimensions_of_bonding": 3, "is_polar": false, "nearest_neighbours_Å": {"Pd–F": 2.01}, "neighbours": {"Pd": "6 F at 2.01 Å [PdF₆ octahedron]", "F": "2 Pd at 2.01 Å (136° apart)"}, "shortest_distances_of_other_pairs_Å": {"Pd–Pd": 3.74}, "lowest_mixture_of_other_formulas": [{"formula": "Pd2F5", "space_group": "C2/c", "share_of_atoms": 0.583, "formation_energy_eV_per_atom": -1.4, "structure_is_from": "Alexandria"}, {"formula": "PdF4", "space_group": "I4_1md", "share_of_atoms": 0.417, "formation_energy_eV_per_atom": -1.362, "structure_is_from": "the Materials Project"}], "energy_above_that_mixture_meV_per_atom": -79}, "measured": ["Measured on PdF3 (R-3): formation enthalpy -482 kJ/mol.", "Measured on Pd2F6 (R-3): formation enthalpy -967.4 kJ/mol (298.15 K, fluorine bomb calorimetry).", "Measured on Pd2F6 (LiSbF6 type, R-3): saturation moment per atom 0.225 μB (4.2 K, magnetization vs 1/H).", "Measured: volume 12.78 Å³/atom (diffraction)."], "structure": {"cell": {"a": 5.033, "c": 14.111}, "sites": [["Pd", "6b", 0, 0, 0], ["F", "18e", 0.3509, 0, 0.25]], "relaxed_in": "r²SCAN", "before_relaxation": {"source": "a calculated one from the Materials Project", "space_group": "R-3c", "cell": {"a": 5.013, "c": 14.118}, "sites": [["Pd", "6b", 0, 0, 0], ["F", "18e", 0.3476, 0, 0.25]]}}, "notes_on_the_results": {"notes": ["The states at the Fermi level are averaged over about 0.1 eV. Its bands overlap so little that this average may be what gives it most of them, so they and the Sommerfeld coefficient are only rough.", "Through its 6 F, Pd shares corners with 6 Pd (Pd–F–Pd 136°).", "The crystal lies 20 meV per atom above another structure of this formula, one from our own calculations in space group R-3. That structure has a formation energy of −1.483 eV per atom and 12.8 Å³ per atom, and is listed with 8 atoms in its primitive cell. On its own mesh of k-points, that structure's gap is 1.1 eV in r²SCAN (a full calculation may find another magnetic order, and a gap that differs by about 1 eV).", "The relaxed crystal is itself among the listed phases, one from the Materials Project, and the Materials Project or the COD lists a sample in its space group.", "The gap depends on the magnetic order: on the k-points of the final runs in r²SCAN, an order with opposed spins at +9.2 meV per Pd has a gap of about 0.5 eV, where the given order has none.", "The Pd ions lie on a symmetry axis and, by a rough count from the net moment, may have their d level partly filled, and no run started from a Jahn–Teller distortion that alternates from ion to ion. So r²SCAN could have missed a gap that needs such a distortion, or an order of the orbitals or charges.", "It has no gap, as the valence and conduction bands overlap, by at least 0.15 eV."]}, "run_times": {"relaxation_and_ground_state": ["r²SCAN single point, 6 runs: from 4 s (8 atoms, 108 k-points, spin-polarised) to 18 s (16 atoms, 48 k-points, spin-polarised) on 4 vCPUs (AMD EPYC), summing to 51 s.", "r²SCAN single point, 9 runs (spin-polarised): from 6 s (16 atoms, 160 k-points, light settings) to 24 s (32 atoms, 256 k-points) on 16 vCPUs (AMD EPYC), summing to 1.7 min.", "r²SCAN relaxation, 5 runs (spin-polarised): from 7 s (8 atoms, 432 k-points, 7 steps) to 37 s (32 atoms, 100 k-points, 12 steps) on 16 vCPUs (AMD EPYC), summing to 1.7 min.", "r²SCAN single point (8 atoms, 320 k-points, spin-polarised, light settings): 35 s on 4 vCPUs (AMD EPYC).", "r²SCAN single point with band energies, 5 runs (8 atoms, 1,024 k-points, spin-polarised): from 5 s (bands at 22 k-points) to 13 s (bands at 247 k-points) on 16 vCPUs (AMD EPYC), summing to 40 s.", "Together these used 72 vCPU-minutes."]}}